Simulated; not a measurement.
{"material": "amorphous Al₂Hf₂O₇ on GaSb", "family": "amorphous insulators on silicon, germanium and other cubic channels", "design": {"channel": "GaSb", "host": "Hf", "guest": "Al", "share": 0.5, "nitrogen": 0}, "what": "one periodic stack of amorphous Al₂Hf₂O₇ and GaSb(001), with two interfaces", "formula": "Al30Ga48Hf30O117Sb40", "method": "A stack is periodic, with two abrupt interfaces on GaSb(001), and has no native oxide, interlayer, hydrogen or fixed charge. Both of the channel's faces end in Ga. The insulator has just enough extra anions to take the electrons of the faces' cut bonds. The insulator was melted and quenched between the faces by the learned potential PET-MAD, with every mass set to 25 u, under restraints that keep the channel whole, its back bonds free of anions, the anions apart and the film unpolarised. Then r²SCAN relaxed it for up to about eight steps at one k-point, with the channel's inner planes held, and lined up the two sides by the potentials at their atoms. The insulator's edges are medians over 6 cells of the glass alone, which PET-MAD quenched and r²SCAN relaxed. They are from PBE0 with 1/ε∞ of exact exchange, in one snapshot of PET-MAD's zero-point and 300 K vibrations. The channel's edges are HSE06's at r²SCAN's lattice, with the valence edge raised as spin–orbit coupling raises r²SCAN's. The code is our DFT code, but for the channel's lattice and spin–orbit shift and the glass's ε∞, which are VASP's.", "check_against_measurements": {"summary": "This method failed its check, against internal photoemission from one group on 12 channels and photoemission from seven groups on silicon. Between channels, a change in the insulator's conduction edge over the channel's valence edge was 0.68 eV off (root mean square), where 0.5 was allowed and predicting no change gives 0.70. A change of insulator was 0.69 eV off for electrons, against 0.64, and 0.87 for holes, against 0.92. Without silica, both were about twice as far off as predicting no change. Against internal photoemission, the conduction edges of insulators other than silica lay 0.5 eV too low on silicon, on average, and 0.5 eV too high on germanium. Barriers for holes were 0.7 eV too high on average, and Al₂O₃'s and HfO₂'s on silicon 0.9 to 2.3 eV too high. Nine of the alloy channels weren't compared, SiGe among them. The channel's gap, which the barrier for electrons subtracts, is unchecked, as are the density, the permittivity and the bonds.", "properties": {}}, "caveats": ["The potential feels no long-range field, and it sets where the ions near the interface end up, and so the interface's dipole. Melting eight pairs again in r²SCAN moved their mean barriers by up to 0.7 eV, and the standard errors leave that out.", "A stack has a gap if r²SCAN gives it over 0.3 eV at its one k-point. The others are averaged in, and the mean is unsound if they are the majority.", "By our own rule, a cell is partly crystallised if its cations' strongest Bragg peak is over half a perfect crystal's. Glassy ones have 0.15 to 0.4 of it, and some lie between.", "The hybrid's gaps of these glasses can miss those of real films by about 2 eV either way. Silica's is 9.9 eV against a measured 8.9 (Afanas'ev and Stesmans, 2000)."], "against_photoemission": "This very pair wasn't compared. In the check's Al₂O₃ on GaSb, the insulator's conduction edge over the channel's valence edge is within 0.1 eV of one group's measured value, and the barrier for holes is 1.14 eV above what follows from that group's gap of the insulator. This design may miss by another amount.", "this_stack": {"electron_barrier_ev": 2.868, "hole_barrier_ev": 3.258, "r2scan_gap_at_one_k_point_ev": 1.093}, "mean_of_all_stacks": {"electron_barrier_ev": 2.599, "hole_barrier_ev": 3.527, "percent_with_a_gap": 90.0}, "partly_crystallised": false, "strongest_bragg_peak_of_the_cations": 0.186, "mean_atom_of_the_channel_faces": {"bonds_to_insulator_anions": 1.875, "bonds_to_insulator_cations": 0.062, "bonds_along_the_face": 0.0, "share_with_under_four_bonds": 0.188}, "largest_force_left_ev_angstrom": 0.035, "quench_ps": 13.8, "structure_from_learned_potential": {"lattice_angstrom": [[12.272, 0.0, 0.0], [0.0, 12.272, 0.0], [0.0, 0.0, 32.722]], "sites_fractional": [["Ga", 0.9814, 0.9897, 0.48], ["Ga", 0.2014, 0.2184, 0.4755], ["Ga", 0.0194, 0.5211, 0.4787], ["Ga", 0.2767, 0.7797, 0.4608], ["Ga", 0.4874, 0.977, 0.4618], ["Ga", 0.7557, 0.2493, 0.4632], ["Ga", 0.4918, 0.4932, 0.4559], ["Ga", 0.7876, 0.7443, 0.4786], ["Sb", 0.1213, 0.3767, 0.4273], ["Sb", 0.3696, 0.1343, 0.4256], ["Sb", 0.1132, 0.8797, 0.4248], ["Sb", 0.375, 0.6317, 0.4162], ["Sb", 0.6308, 0.3727, 0.4177], ["Sb", 0.8781, 0.1152, 0.4234], ["Sb", 0.6385, 0.8595, 0.4263], ["Sb", 0.8845, 0.6198, 0.4247], ["Ga", 0.0015, 0.2524, 0.3769], ["Ga", 0.2487, 0.0024, 0.3781], ["Ga", 0.9996, 0.7504, 0.3764], ["Ga", 0.2441, 0.4937, 0.3756], ["Ga", 0.4938, 0.2465, 0.3748], ["Ga", 0.7465, 0.9948, 0.3765], ["Ga", 0.5085, 0.7572, 0.3739], ["Ga", 0.757, 0.5054, 0.3747], ["Sb", 0.125, 0.125, 0.3282], ["Sb", 0.375, 0.375, 0.3282], ["Sb", 0.125, 0.625, 0.3282], ["Sb", 0.375, 0.875, 0.3282], ["Sb", 0.625, 0.125, 0.3282], ["Sb", 0.875, 0.375, 0.3282], ["Sb", 0.625, 0.625, 0.3282], ["Sb", 0.875, 0.875, 0.3282], ["Ga", 0.0, 0.0, 0.2813], ["Ga", 0.25, 0.25, 0.2813], ["Ga", 0.0, 0.5, 0.2813], ["Ga", 0.25, 0.75, 0.2813], ["Ga", 0.5, 0.0, 0.2813], ["Ga", 0.75, 0.25, 0.2813], ["Ga", 0.5, 0.5, 0.2813], ["Ga", 0.75, 0.75, 0.2813], ["Sb", 0.125, 0.375, 0.2344], ["Sb", 0.375, 0.125, 0.2344], ["Sb", 0.125, 0.875, 0.2344], ["Sb", 0.375, 0.625, 0.2344], ["Sb", 0.625, 0.375, 0.2344], ["Sb", 0.875, 0.125, 0.2344], ["Sb", 0.625, 0.875, 0.2344], ["Sb", 0.875, 0.625, 0.2344], ["Ga", 0.0, 0.25, 0.1875], ["Ga", 0.25, 0.0, 0.1875], ["Ga", 0.0, 0.75, 0.1875], ["Ga", 0.25, 0.5, 0.1875], ["Ga", 0.5, 0.25, 0.1875], ["Ga", 0.75, 0.0, 0.1875], ["Ga", 0.5, 0.75, 0.1875], ["Ga", 0.75, 0.5, 0.1875], ["Sb", 0.125, 0.125, 0.1406], ["Sb", 0.375, 0.375, 0.1406], ["Sb", 0.125, 0.625, 0.1406], ["Sb", 0.375, 0.875, 0.1406], ["Sb", 0.625, 0.125, 0.1406], ["Sb", 0.875, 0.375, 0.1406], ["Sb", 0.625, 0.625, 0.1406], ["Sb", 0.875, 0.875, 0.1406], ["Ga", 0.9975, 0.0068, 0.0931], ["Ga", 0.2626, 0.2394, 0.0929], ["Ga", 0.9958, 0.5086, 0.0953], ["Ga", 0.2464, 0.7511, 0.0921], ["Ga", 0.4989, 0.9957, 0.0927], ["Ga", 0.7462, 0.2589, 0.0929], ["Ga", 0.4991, 0.501, 0.0916], ["Ga", 0.75, 0.7475, 0.093], ["Sb", 0.1366, 0.384, 0.0559], ["Sb", 0.3863, 0.1167, 0.04], ["Sb", 0.1251, 0.8882, 0.0434], ["Sb", 0.3742, 0.6308, 0.0446], ["Sb", 0.621, 0.3723, 0.0422], ["Sb", 0.8815, 0.1441, 0.0465], ["Sb", 0.6205, 0.8694, 0.0466], ["Sb", 0.8707, 0.6206, 0.0445], ["Ga", 0.0399, 0.257, 0.0056], ["Ga", 0.2327, 0.0255, 0.9914], ["Ga", 0.941, 0.8093, 0.0142], ["Ga", 0.2811, 0.4618, 0.0053], ["Ga", 0.5549, 0.1998, 0.9937], ["Ga", 0.7403, 0.0179, 0.0089], ["Ga", 0.4833, 0.7658, 0.9935], ["Ga", 0.7406, 0.4995, 0.9935], ["O", 0.7209, 0.6308, 0.6224], ["Hf", 0.6958, 0.6702, 0.9134], ["Hf", 0.3668, 0.5978, 0.9242], ["Al", 0.5451, 0.5675, 0.7558], ["O", 0.1849, 0.4388, 0.6314], ["O", 0.6664, 0.1083, 0.971], ["O", 0.5663, 0.0228, 0.6094], ["Hf", 0.1823, 0.7462, 0.6544], ["O", 0.4608, 0.7619, 0.6679], ["O", 0.1526, 0.3954, 0.8788], ["Hf", 0.3212, 0.9401, 0.531], ["Hf", 0.5743, 0.9137, 0.5693], ["O", 0.7209, 0.9296, 0.5509], ["Al", 0.2897, 0.2272, 0.5718], ["O", 0.5913, 0.4325, 0.7355], ["O", 0.0009, 0.6404, 0.7337], ["O", 0.6637, 0.1165, 0.6778], ["O", 0.3644, 0.347, 0.9899], ["O", 0.489, 0.2818, 0.6758], ["O", 0.7669, 0.2696, 0.5159], ["Al", 0.6204, 0.1841, 0.7883], ["Al", 0.298, 0.7701, 0.7796], ["O", 0.3017, 0.2619, 0.7401], ["O", 0.8724, 0.2644, 0.7066], ["O", 0.7702, 0.4837, 0.575], ["O", 0.3591, 0.3614, 0.5814], ["O", 0.2575, 0.0666, 0.7616], ["O", 0.0324, 0.3412, 0.7997], ["Al", 0.9248, 0.9619, 0.7699], ["O", 0.3046, 0.6792, 0.6095], ["Hf", 0.7491, 0.3854, 0.7234], ["O", 0.5316, 0.7635, 0.5967], ["Hf", 0.8514, 0.3659, 0.5517], ["Al", 0.2506, 0.546, 0.7352], ["O", 0.2203, 0.6491, 0.7713], ["Al", 0.1363, 0.2146, 0.934], ["O", 0.4781, 0.8421, 0.8812], ["Al", 0.7339, 0.6536, 0.7209], ["Hf", 0.9592, 0.6547, 0.8763], ["Al", 0.7501, 0.5993, 0.8194], ["O", 0.5614, 0.0249, 0.8986], ["Al", 0.3977, 0.7951, 0.6198], ["O", 0.108, 0.7417, 0.5958], ["O", 0.9594, 0.9774, 0.7169], ["Al", 0.1009, 0.9012, 0.8222], ["O", 0.1937, 0.2017, 0.8303], ["Hf", 0.8533, 0.3369, 0.8114], ["O", 0.4707, 0.5279, 0.6344], ["O", 0.0228, 0.6803, 0.6627], ["O", 0.6588, 0.6895, 0.8487], ["O", 0.3724, 0.1594, 0.6111], ["Hf", 0.5694, 0.6486, 0.6434], ["O", 0.0484, 0.778, 0.8432], ["O", 0.845, 0.9069, 0.9881], ["O", 0.3849, 0.4972, 0.734], ["O", 0.2711, 0.5317, 0.5526], ["O", 0.5746, 0.8907, 0.813], ["O", 0.8769, 0.863, 0.4915], ["Al", 0.9022, 0.1512, 0.8827], ["O", 0.6916, 0.6174, 0.7701], ["Hf", 0.8344, 0.4927, 0.6385], ["O", 0.6248, 0.1226, 0.8376], ["Hf", 0.96, 0.7961, 0.7075], ["O", 0.1301, 0.462, 0.731], ["O", 0.6106, 0.32, 0.8754], ["O", 0.4921, 0.2434, 0.7757], ["O", 0.922, 0.3977, 0.8647], ["O", 0.6199, 0.5178, 0.8984], ["O", 0.7287, 0.2707, 0.7756], ["O", 0.7129, 0.631, 0.9708], ["O", 0.3829, 0.914, 0.5869], ["Hf", 0.7932, 0.2034, 0.653], ["Al", 0.5347, 0.003, 0.8448], ["O", 0.6009, 0.0693, 0.7569], ["Hf", 0.5045, 0.722, 0.8306], ["O", 0.5919, 0.6478, 0.7058], ["O", 0.6819, 0.2205, 0.6088], ["O", 0.4076, 0.0564, 0.8317], ["O", 0.9564, 0.4335, 0.5169], ["O", 0.0695, 0.3332, 0.9524], ["Hf", 0.0434, 0.6791, 0.7906], ["Al", 0.0494, 0.4282, 0.8429], ["Hf", 0.5066, 0.4463, 0.8599], ["O", 0.293, 0.8651, 0.6495], ["O", 0.9273, 0.1865, 0.8314], ["Al", 0.1156, 0.4596, 0.9288], ["O", 0.9716, 0.8239, 0.7696], ["O", 0.7441, 0.4536, 0.8279], ["O", 0.8168, 0.5728, 0.8905], ["O", 0.0984, 0.627, 0.5053], ["O", 0.6739, 0.8393, 0.929], ["Al", 0.3346, 0.4136, 0.5312], ["Al", 0.5708, 0.0306, 0.706], ["O", 0.0961, 0.124, 0.4959], ["O", 0.8499, 0.7621, 0.9007], ["O", 0.146, 0.2295, 0.5878], ["O", 0.0739, 0.1885, 0.7535], ["O", 0.4488, 0.0494, 0.6776], ["Hf", 0.3227, 0.5029, 0.6127], ["O", 0.0344, 0.5686, 0.9177], ["O", 0.586, 0.8908, 0.724], ["Hf", 0.8396, 0.9059, 0.9257], ["Al", 0.1974, 0.1688, 0.7245], ["Al", 0.2262, 0.9364, 0.7345], ["Hf", 0.3126, 0.0265, 0.6412], ["O", 0.2703, 0.2441, 0.9157], ["O", 0.9721, 0.868, 0.6447], ["O", 0.0704, 0.564, 0.8333], ["O", 0.7887, 0.9618, 0.779], ["O", 0.273, 0.7293, 0.9146], ["O", 0.3468, 0.9143, 0.468], ["O", 0.7463, 0.67, 0.5232], ["Al", 0.3901, 0.3115, 0.9398], ["O", 0.8819, 0.4194, 0.7588], ["O", 0.7827, 0.4063, 0.9542], ["O", 0.1828, 0.8621, 0.7809], ["O", 0.8734, 0.7811, 0.5762], ["Hf", 0.0759, 0.3231, 0.632], ["O", 0.1771, 0.9459, 0.8648], ["Al", 0.7973, 0.6431, 0.5726], ["Hf", 0.345, 0.1722, 0.7984], ["O", 0.9553, 0.0043, 0.5395], ["O", 0.7957, 0.2453, 0.8943], ["O", 0.8129, 0.0438, 0.8964], ["Hf", 0.0322, 0.0103, 0.6625], ["Hf", 0.6444, 0.1714, 0.9], ["O", 0.9154, 0.3367, 0.6086], ["O", 0.9993, 0.9167, 0.9247], ["O", 0.1343, 0.8491, 0.7007], ["Al", 0.9693, 0.7378, 0.6134], ["O", 0.9203, 0.6004, 0.6021], ["O", 0.1137, 0.2537, 0.6845], ["Al", 0.1069, 0.993, 0.909], ["Hf", 0.3128, 0.8598, 0.8877], ["O", 0.7884, 0.5368, 0.6971], ["O", 0.2107, 0.6098, 0.6868], ["O", 0.4942, 0.9706, 0.5192], ["O", 0.3743, 0.3193, 0.8384], ["O", 0.8056, 0.7657, 0.7058], ["O", 0.3406, 0.7896, 0.8306], ["Al", 0.4784, 0.7916, 0.7207], ["O", 0.1346, 0.147, 0.9818], ["O", 0.8871, 0.6445, 0.8171], ["O", 0.2646, 0.2941, 0.5189], ["Al", 0.5468, 0.9005, 0.9242], ["O", 0.4683, 0.7063, 0.7672], ["O", 0.4022, 0.4306, 0.9096], ["O", 0.1499, 0.0223, 0.6158], ["Al", 0.2539, 0.2994, 0.865], ["O", 0.7416, 0.364, 0.6618], ["O", 0.2023, 0.0487, 0.6907], ["O", 0.1615, 0.9187, 0.5377], ["O", 0.52, 0.5364, 0.8087], ["O", 0.4306, 0.6098, 0.8694], ["Al", 0.0602, 0.1691, 0.8073], ["O", 0.4438, 0.4453, 0.5023], ["O", 0.3005, 0.7625, 0.5182], ["O", 0.2336, 0.512, 0.9535], ["Al", 0.0628, 0.5595, 0.6943], ["Hf", 0.1081, 0.062, 0.5562], ["O", 0.3472, 0.8498, 0.7361], ["O", 0.0266, 0.0174, 0.8048], ["Hf", 0.1925, 0.677, 0.5488], ["Hf", 0.0157, 0.3363, 0.732], ["O", 0.2313, 0.9815, 0.937], ["O", 0.4915, 0.6624, 0.952], ["O", 0.2766, 0.0946, 0.5445], ["Al", 0.8556, 0.8958, 0.5446], ["O", 0.0475, 0.1318, 0.9027], ["Hf", 0.5424, 0.1707, 0.6337], ["O", 0.4483, 0.8862, 0.9621], ["O", 0.9312, 0.1184, 0.6395], ["Hf", 0.4466, 0.3419, 0.7276], ["Al", 0.6541, 0.9374, 0.7716], ["O", 0.5108, 0.2305, 0.9399], ["Hf", 0.7594, 0.4164, 0.895], ["O", 0.9856, 0.4484, 0.672]]}, "structure_after_r2scan": {"lattice_angstrom": [[12.272, 0.0, 0.0], [0.0, 12.272, 0.0], [0.0, 0.0, 32.722]], "sites_fractional": [["Ga", 0.9762, 0.9859, 0.4798], ["Ga", 0.2008, 0.2125, 0.475], ["Ga", 0.0164, 0.5122, 0.4767], ["Ga", 0.2715, 0.7752, 0.4605], ["Ga", 0.4831, 0.9737, 0.4622], ["Ga", 0.7509, 0.2468, 0.4622], ["Ga", 0.4931, 0.4913, 0.4563], ["Ga", 0.7835, 0.743, 0.4774], ["Sb", 0.1224, 0.3721, 0.4269], ["Sb", 0.3687, 0.1306, 0.426], ["Sb", 0.1104, 0.8783, 0.4253], ["Sb", 0.3743, 0.6295, 0.4169], ["Sb", 0.6311, 0.374, 0.4168], ["Sb", 0.8764, 0.1132, 0.4237], ["Sb", 0.6357, 0.8593, 0.4266], ["Sb", 0.8851, 0.6196, 0.4244], ["Ga", 0.9995, 0.251, 0.3768], ["Ga", 0.2474, 0.9999, 0.378], ["Ga", 0.9991, 0.7496, 0.3759], ["Ga", 0.2437, 0.4919, 0.3756], ["Ga", 0.4926, 0.2458, 0.375], ["Ga", 0.745, 0.9938, 0.3764], ["Ga", 0.5074, 0.7555, 0.3741], ["Ga", 0.7585, 0.5068, 0.3743], ["Sb", 0.125, 0.125, 0.3282], ["Sb", 0.375, 0.375, 0.3282], ["Sb", 0.125, 0.625, 0.3282], ["Sb", 0.375, 0.875, 0.3282], ["Sb", 0.625, 0.125, 0.3282], ["Sb", 0.875, 0.375, 0.3282], ["Sb", 0.625, 0.625, 0.3282], ["Sb", 0.875, 0.875, 0.3282], ["Ga", 0.0, 0.0, 0.2813], ["Ga", 0.25, 0.25, 0.2813], ["Ga", 0.0, 0.5, 0.2813], ["Ga", 0.25, 0.75, 0.2813], ["Ga", 0.5, 0.0, 0.2813], ["Ga", 0.75, 0.25, 0.2813], ["Ga", 0.5, 0.5, 0.2813], ["Ga", 0.75, 0.75, 0.2813], ["Sb", 0.125, 0.375, 0.2344], ["Sb", 0.375, 0.125, 0.2344], ["Sb", 0.125, 0.875, 0.2344], ["Sb", 0.375, 0.625, 0.2344], ["Sb", 0.625, 0.375, 0.2344], ["Sb", 0.875, 0.125, 0.2344], ["Sb", 0.625, 0.875, 0.2344], ["Sb", 0.875, 0.625, 0.2344], ["Ga", 0.0, 0.25, 0.1875], ["Ga", 0.25, 0.0, 0.1875], ["Ga", 0.0, 0.75, 0.1875], ["Ga", 0.25, 0.5, 0.1875], ["Ga", 0.5, 0.25, 0.1875], ["Ga", 0.75, 0.0, 0.1875], ["Ga", 0.5, 0.75, 0.1875], ["Ga", 0.75, 0.5, 0.1875], ["Sb", 0.125, 0.125, 0.1406], ["Sb", 0.375, 0.375, 0.1406], ["Sb", 0.125, 0.625, 0.1406], ["Sb", 0.375, 0.875, 0.1406], ["Sb", 0.625, 0.125, 0.1406], ["Sb", 0.875, 0.375, 0.1406], ["Sb", 0.625, 0.625, 0.1406], ["Sb", 0.875, 0.875, 0.1406], ["Ga", 0.9986, 0.006, 0.0929], ["Ga", 0.2629, 0.2396, 0.0927], ["Ga", 0.9956, 0.5087, 0.095], ["Ga", 0.2465, 0.7498, 0.0918], ["Ga", 0.4977, 0.9952, 0.0925], ["Ga", 0.7474, 0.258, 0.0927], ["Ga", 0.5002, 0.4978, 0.0916], ["Ga", 0.75, 0.7478, 0.0934], ["Sb", 0.1353, 0.3832, 0.0555], ["Sb", 0.383, 0.1142, 0.0392], ["Sb", 0.1237, 0.8856, 0.0426], ["Sb", 0.3737, 0.6258, 0.0446], ["Sb", 0.6204, 0.3688, 0.0418], ["Sb", 0.8811, 0.1407, 0.0459], ["Sb", 0.619, 0.8661, 0.0471], ["Sb", 0.8692, 0.6203, 0.0441], ["Ga", 0.0409, 0.2519, 0.0064], ["Ga", 0.2302, 0.0198, 0.9902], ["Ga", 0.939, 0.8089, 0.0131], ["Ga", 0.2785, 0.4597, 0.0044], ["Ga", 0.5504, 0.1963, 0.9938], ["Ga", 0.7365, 0.0154, 0.0096], ["Ga", 0.4845, 0.7584, 0.994], ["Ga", 0.7385, 0.5, 0.994], ["O", 0.7185, 0.6234, 0.621], ["Hf", 0.6886, 0.6648, 0.9128], ["Hf", 0.3608, 0.595, 0.9227], ["Al", 0.5479, 0.5609, 0.7541], ["O", 0.1849, 0.4311, 0.6308], ["O", 0.6619, 0.1048, 0.972], ["O", 0.5584, 0.0149, 0.6103], ["Hf", 0.1764, 0.7386, 0.6537], ["O", 0.4566, 0.7517, 0.6682], ["O", 0.1442, 0.3864, 0.8789], ["Hf", 0.3152, 0.9345, 0.5303], ["Hf", 0.5686, 0.9087, 0.5692], ["O", 0.7158, 0.9228, 0.5515], ["Al", 0.2853, 0.2208, 0.5709], ["O", 0.5851, 0.4229, 0.7353], ["O", 0.9896, 0.6338, 0.7328], ["O", 0.6541, 0.1118, 0.6781], ["O", 0.3589, 0.3428, 0.9892], ["O", 0.48, 0.2752, 0.6757], ["O", 0.7558, 0.2613, 0.5155], ["Al", 0.6109, 0.1764, 0.7885], ["Al", 0.2809, 0.7643, 0.7791], ["O", 0.2933, 0.2544, 0.7399], ["O", 0.8651, 0.2567, 0.7053], ["O", 0.7663, 0.4784, 0.5723], ["O", 0.359, 0.3524, 0.5807], ["O", 0.2508, 0.059, 0.7604], ["O", 0.0238, 0.3318, 0.7994], ["Al", 0.9145, 0.9554, 0.7684], ["O", 0.3003, 0.6706, 0.6099], ["Hf", 0.7428, 0.3778, 0.7217], ["O", 0.5266, 0.7592, 0.5966], ["Hf", 0.8449, 0.3585, 0.5494], ["Al", 0.2402, 0.5382, 0.7348], ["O", 0.2091, 0.6415, 0.7711], ["Al", 0.1317, 0.2081, 0.9339], ["O", 0.4676, 0.847, 0.8804], ["Al", 0.7331, 0.6432, 0.7184], ["Hf", 0.9516, 0.6453, 0.8769], ["Al", 0.7416, 0.5909, 0.8186], ["O", 0.5532, 0.0214, 0.8998], ["Al", 0.3929, 0.7877, 0.62], ["O", 0.1044, 0.7337, 0.595], ["O", 0.9518, 0.97, 0.7156], ["Al", 0.0853, 0.8939, 0.8207], ["O", 0.1849, 0.1936, 0.83], ["Hf", 0.8432, 0.3295, 0.8106], ["O", 0.4709, 0.5205, 0.6319], ["O", 0.0154, 0.6737, 0.6618], ["O", 0.6519, 0.6821, 0.8474], ["O", 0.366, 0.1518, 0.6105], ["Hf", 0.567, 0.6417, 0.6421], ["O", 0.0398, 0.7688, 0.8424], ["O", 0.8377, 0.9014, 0.9881], ["O", 0.3722, 0.4866, 0.7325], ["O", 0.2752, 0.5248, 0.5515], ["O", 0.5654, 0.8829, 0.8124], ["O", 0.8737, 0.861, 0.4912], ["Al", 0.8945, 0.1448, 0.8833], ["O", 0.6922, 0.6065, 0.768], ["Hf", 0.8311, 0.4839, 0.636], ["O", 0.614, 0.1139, 0.8375], ["Hf", 0.9532, 0.7897, 0.7063], ["O", 0.1186, 0.4558, 0.7311], ["O", 0.6038, 0.3139, 0.8746], ["O", 0.4833, 0.2362, 0.7759], ["O", 0.913, 0.3909, 0.8644], ["O", 0.6136, 0.5115, 0.8979], ["O", 0.7204, 0.2621, 0.7755], ["O", 0.7036, 0.6288, 0.9706], ["O", 0.3741, 0.9064, 0.5868], ["Hf", 0.7841, 0.1935, 0.652], ["Al", 0.5233, 0.9916, 0.8464], ["O", 0.5924, 0.0629, 0.7565], ["Hf", 0.4985, 0.7133, 0.8276], ["O", 0.5936, 0.6295, 0.703], ["O", 0.6726, 0.2125, 0.6083], ["O", 0.3969, 0.047, 0.8319], ["O", 0.9459, 0.4224, 0.5123], ["O", 0.067, 0.327, 0.9532], ["Hf", 0.0291, 0.6687, 0.7905], ["Al", 0.0409, 0.4186, 0.8429], ["Hf", 0.5018, 0.4414, 0.8592], ["O", 0.2889, 0.8568, 0.6503], ["O", 0.9188, 0.1809, 0.8321], ["Al", 0.1108, 0.4525, 0.9288], ["O", 0.964, 0.8178, 0.7692], ["O", 0.7357, 0.4465, 0.828], ["O", 0.8098, 0.5658, 0.8914], ["O", 0.0951, 0.6131, 0.5062], ["O", 0.6654, 0.8337, 0.9276], ["Al", 0.3359, 0.4048, 0.5303], ["Al", 0.561, 0.0254, 0.7056], ["O", 0.0914, 0.1223, 0.4953], ["O", 0.8443, 0.7547, 0.9011], ["O", 0.1423, 0.2237, 0.5876], ["O", 0.0667, 0.1808, 0.753], ["O", 0.4392, 0.0429, 0.6774], ["Hf", 0.3227, 0.4942, 0.6115], ["O", 0.0274, 0.5602, 0.9184], ["O", 0.5764, 0.8856, 0.7233], ["Hf", 0.8315, 0.8988, 0.9255], ["Al", 0.1901, 0.1612, 0.7237], ["Al", 0.2178, 0.9303, 0.7335], ["Hf", 0.3046, 0.0179, 0.6398], ["O", 0.2654, 0.2384, 0.9154], ["O", 0.967, 0.8606, 0.6435], ["O", 0.0611, 0.5544, 0.8332], ["O", 0.7791, 0.9525, 0.7778], ["O", 0.2689, 0.7271, 0.9122], ["O", 0.3436, 0.9088, 0.4676], ["O", 0.7431, 0.6661, 0.5217], ["Al", 0.3848, 0.3074, 0.9391], ["O", 0.8741, 0.4102, 0.7582], ["O", 0.7767, 0.4044, 0.9549], ["O", 0.1728, 0.8596, 0.7805], ["O", 0.8705, 0.7753, 0.5749], ["Hf", 0.0723, 0.319, 0.6313], ["O", 0.1624, 0.9389, 0.8633], ["Al", 0.7939, 0.6361, 0.5707], ["Hf", 0.337, 0.1641, 0.798], ["O", 0.9487, 0.0029, 0.5392], ["O", 0.789, 0.2383, 0.8962], ["O", 0.807, 0.0361, 0.8958], ["Hf", 0.0253, 0.0033, 0.661], ["Hf", 0.6363, 0.1657, 0.8993], ["O", 0.9137, 0.3331, 0.6059], ["O", 0.9918, 0.9098, 0.9262], ["O", 0.1278, 0.8415, 0.7001], ["Al", 0.9652, 0.7304, 0.6119], ["O", 0.9177, 0.593, 0.6001], ["O", 0.1074, 0.2466, 0.6837], ["Al", 0.0982, 0.9856, 0.9088], ["Hf", 0.302, 0.8563, 0.8833], ["O", 0.7894, 0.5265, 0.6955], ["O", 0.2003, 0.6038, 0.6873], ["O", 0.4884, 0.9659, 0.5196], ["O", 0.3658, 0.3119, 0.8378], ["O", 0.7988, 0.7592, 0.7039], ["O", 0.3348, 0.78, 0.8281], ["Al", 0.4681, 0.7885, 0.7202], ["O", 0.1333, 0.1422, 0.9821], ["O", 0.8782, 0.6357, 0.8173], ["O", 0.2614, 0.2881, 0.5187], ["Al", 0.5382, 0.8968, 0.925], ["O", 0.4739, 0.6977, 0.7641], ["O", 0.3979, 0.4265, 0.9088], ["O", 0.1433, 0.0144, 0.6147], ["Al", 0.2462, 0.2913, 0.8644], ["O", 0.7374, 0.356, 0.6599], ["O", 0.1939, 0.0414, 0.6897], ["O", 0.1543, 0.9172, 0.535], ["O", 0.5165, 0.5325, 0.8072], ["O", 0.4266, 0.6052, 0.8683], ["Al", 0.0506, 0.1638, 0.807], ["O", 0.445, 0.4319, 0.5008], ["O", 0.2929, 0.7569, 0.518], ["O", 0.229, 0.5085, 0.9525], ["Al", 0.0536, 0.5537, 0.6937], ["Hf", 0.1025, 0.059, 0.5549], ["O", 0.3373, 0.8398, 0.7364], ["O", 0.0141, 0.012, 0.8037], ["Hf", 0.1897, 0.6664, 0.5484], ["Hf", 0.0083, 0.3276, 0.7313], ["O", 0.2252, 0.9771, 0.9355], ["O", 0.4846, 0.6599, 0.9505], ["O", 0.2722, 0.0893, 0.5437], ["Al", 0.8508, 0.8918, 0.5443], ["O", 0.0396, 0.1255, 0.9036], ["Hf", 0.5326, 0.1649, 0.6331], ["O", 0.4509, 0.8836, 0.9662], ["O", 0.9228, 0.1097, 0.6382], ["Hf", 0.4379, 0.3351, 0.7276], ["Al", 0.6441, 0.9309, 0.771], ["O", 0.5062, 0.2273, 0.9401], ["Hf", 0.7535, 0.4094, 0.8958], ["O", 0.982, 0.4416, 0.6701]]}, "definitions": "The barrier for holes is the channel's valence edge less the insulator's, and that for electrons is the insulator's conduction edge less the channel's. By our own rule, the glass's valence edge passes over one filled level for every 20 anions, which in oxides usually puts it 0.2 to 0.7 eV under the highest, and with nitrogen can put it further. Its conduction edge passes over up to as many empty levels that are spread over fewer than ten atoms.", "run_times": ["r²SCAN and HSE06 on the channel's crystal in our DFT code (8 atoms): 64 s on 16 vCPUs (AMD EPYC).", "melt, quench and vibrations of the glass with PET-MAD, 6 runs (110 atoms): 1,183 to 3,055 s each on 4 vCPUs (AMD EPYC, Intel Xeon).", "r²SCAN relaxation of the glass in our DFT code, 6 runs (110 atoms): 103 to 421 s each on 16 vCPUs (AMD EPYC, Intel Xeon).", "levels of the glass in our DFT code, once with HSE06 and twice with dielectric-dependent PBE0, 6 runs (110 atoms): 289 to 497 s each on 16 vCPUs (AMD EPYC).", "melt and quench of the insulator on the channel with PET-MAD, 10 runs (265 atoms): 516 to 1,347 s each on 16 vCPUs (AMD EPYC, Intel Xeon).", "r²SCAN relaxation of the stack in our DFT code, 10 runs (265 atoms): 370 to 1,816 s each on 16 vCPUs (AMD EPYC, Intel Xeon)."]}